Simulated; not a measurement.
{"formula": "K3CePu2S6", "space_group": "C2/m", "property": "orbital make-up of the electronic states", "method": {"name": "r²SCAN+rVV10, with Löwdin's projections of the states", "program": "our DFT code", "known_error": "In our tests on 61 crystals, our DFT code and VASP agreed within 0.05 eV on a centre and 1 point on a share nine times in ten, but another choice of orbitals often changes a share by 10 to 60% of itself, and typically moves a centre by 0.1 eV, or by 0.3 for an early metal's d and 0.7 for a metal's p."}, "notes": ["Our DFT code projects the states on free atoms' orbitals, made orthogonal by Löwdin's method, and our own script averages over energy, so counts and shares are approximate.", "A shell's centre is the mean energy of the middle 80% of its filled states, over all its element's atoms, and its marks are the means around their 10% and 90% points. Its count includes its share of the bonds, so a formally empty shell has one too.", "Energies are from the valence-band top, and states are counted down to −12 eV, or −17 for K 3p, Ce 5d, Pu 6d and S 3p. A shell may have gaps between its marks, so its centre is a mean and needn't be a level. Weight in a distant band can pull a mark far out, and the centre too.", "In reality the 5f states of Pu are much changed by spin–orbit coupling and by correlation, which are left out, so their figures are only a rough guide.", "The shares of the highest filled and the lowest empty state are means over any states that are degenerate with them. Those within 0.3 eV can differ, since a flatter band nearby can outweigh that state.", "The rest of the states lies in shells that aren't named, such as most elements' outer s, or in no orbital, as between the atoms. Most metals' empty p shells aren't projected on, so their neighbours' counts and shares take in part of that weight.", "The d shells of Ce and Pu are wide enough to take in part of the neighbours' states, so their weight in the filled states can be too high.", "These states are calculated without spin–orbit coupling, which would split Ce 4f.", "The remaining notes are on the crystal's structure and ground state.", "r²SCAN leaves the 4f electron of trivalent Ce at the Fermi level, which can make an insulator a metal. A partly filled 4f shell has several states in r²SCAN, and a calculation can end in one that is up to 0.1 eV per atom above the lowest.", "A partly filled 5f shell has several states in r²SCAN, and a calculation can end in one that is up to 0.1 eV per atom above the lowest, with another gap and another ranking of the magnetic orders.", "r²SCAN puts the filled 5f levels of plutonium too high and the empty ones too low, so the real gap may be much wider than r²SCAN's.", "r²SCAN+rVV10 can choose the wrong magnetic order, or give one to a crystal that really has none."], "caution": "The crystal's structure or ground state is in some doubt; see the notes after the results.", "structure": {"cell": {"a": 7.187, "b": 12.55, "c": 7.625, "beta": 108.45}, "sites": [["K", "2a", 0, 0, 0], ["K", "4g", 0, 0.3338, 0], ["Ce", "2d", 0, 0.5, 0.5], ["Pu", "4h", 0, 0.1667, 0.5], ["S", "4i", 0.2306, 0, 0.7077], ["S", "8j", 0.2379, 0.3313, 0.7075]], "relaxed_in": "r²SCAN+rVV10", "starting_structure": "a calculated one from the Alexandria database"}, "values": {"filled_shells": {"K 3p": {"electrons_per_atom": 6.0, "centre_eV": -14.54, "lower_mark_eV": -14.7, "upper_mark_eV": -14.3}, "Ce 5d": {"electrons_per_atom": 1.7, "centre_eV": null, "lower_mark_eV": null, "upper_mark_eV": -2.7}, "Ce 4f": {"electrons_per_atom": 1.2, "centre_eV": -0.28, "lower_mark_eV": -2.6, "upper_mark_eV": 0.0}, "Pu 6d": {"electrons_per_atom": 2.0, "centre_eV": null, "lower_mark_eV": null, "upper_mark_eV": -2.9}, "Pu 5f": {"electrons_per_atom": 5.3, "centre_eV": -1.15, "lower_mark_eV": -2.6, "upper_mark_eV": -0.6}, "S 3p": {"electrons_per_atom": 4.8, "centre_eV": -3.21, "lower_mark_eV": -4.2, "upper_mark_eV": -2.5}}, "shares_within_0.3_eV_of_the_valence_band_top_percent": {"Ce 4f": 97, "Pu 5f": 2, "Pu 6d": 1}, "shares_within_0.3_eV_of_the_conduction_band_bottom_percent": {"Pu 5f": 88, "S 3p": 4, "Ce 4f": 3, "Pu 6d": 2, "Ce 5d": 2, "the rest": 2}, "shares_of_the_highest_filled_state_percent": {"Ce 4f": 98, "Pu 5f": 1}, "shares_of_the_lowest_empty_state_percent": {"Pu 5f": 95, "Ce 5d": 3, "Pu 6d": 1, "the rest": 1}, "other_spins_edge_below_the_valence_band_top_eV": 2.19, "other_spins_edge_above_the_conduction_band_bottom_eV": 0.86, "top_and_bottom_have_opposite_spins": false}, "ground_state": {"method": "r²SCAN+rVV10", "program": "our DFT code", "energy_above_hull_meV_per_atom": 0, "magnetic_order": "ferromagnetic", "kind_of_order_is_decided_in_this_method": false}, "notes_on_the_results": {"notes": ["Part of Ce 5d lies far down, among the s bands, which pull its lower mark down to −12.6 eV, and can pull its centre too, which comes out at −4.44 eV, so neither is given as a value.", "Part of Pu 6d lies far down, among the s bands, which pull its lower mark down to −12.9 eV, and can pull its centre too, which comes out at −5.27 eV, so neither is given as a value.", "The highest energy at which K 3p holds most of the states is −14.44 eV, and the next band begins 0.90 eV above that.", "The remaining notes are on the crystal's structure and ground state.", "The ground state's moments on plutonium are the spins alone, without the orbital moments that spin–orbit coupling brings. The real moments on plutonium, and their order, may be quite different, or they may vanish.", "The magnetic order is undecided, since the lowest states are too close to rank with confidence.", "The gap depends on the order: in r²SCAN+rVV10 and on the same k-points, another state, with opposed spins and no net moment, has a gap that is 0.12 eV wider."]}, "run_times": {"this_property": ["Our DFT code, r²SCAN+rVV10 single point with density of states (12 atoms, 100 k-points, 800-point k-mesh for the density of states, spin-polarised): 1.8 min on 16 vCPUs (AMD EPYC)."]}}